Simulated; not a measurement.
{"formula": "Nb2FeCoIr2Zn2", "space_group": "P-4m2", "property": "magnetic ground state among collinear orders", "method": {"name": "r²SCAN", "program": "dft", "known_error": "On metals of V to Ni other than oxides and halides in our tests, it told rightly whether a magnet has a net moment or is an antiferromagnet in 82 of 96, made strong magnets' net moments 14% too large on average, and gave moments to 13 of 22 that have no magnetic order. Its competing phases and elements may have used any of our builds. Put on one zero, their energies agreed within 0.13 meV per atom in nine of ten, but about one magnetic run in fifty ended in another state."}, "notes": ["The moments are spins alone, and a site's is that within a sphere whose radius is about 0.4 of its atom's shortest bond.", "A label such as Ir1 counts that element's sites, in the structure's order.", "The values with spin–orbit coupling rest on a further run, with no atom moved and the spins started along c. All the others leave it out.", "r²SCAN puts the magnetic metals Cr, Fe and Co too low in energy beside many of their compounds, so one that has been made can seem unstable, most of all where that element is among its competing phases.", "Plain r²SCAN's moments in the antiferromagnetic metals that we tested were about right where the measured ones are large, but 1 to 2 μB too high where those are about 2 μB or less. Plain r²SCAN also gives moments, small or large, to many metals that have no magnetic order."], "caution": "Some of these results are doubtful; see the notes after them.", "structure": {"cell": {"a": 4.326, "c": 6.095}, "sites": [["Nb", "2g", 0, 0.5, 0.2495], ["Fe", "1a", 0, 0, 0], ["Co", "1c", 0.5, 0.5, 0.5], ["Ir", "1b", 0.5, 0.5, 0], ["Ir", "1d", 0, 0, 0.5], ["Zn", "2g", 0, 0.5, 0.7484]], "relaxed_in": "r²SCAN", "starting_structure": "a calculated one from the Open Quantum Materials Database"}, "values": {"magnetic_order": "antiferromagnetic", "kind_of_order_is_decided_in_this_method": true, "net_moment_μB_per_formula_unit": 0.0, "site_moments_μB": {"Fe": [2.54, -2.54], "Co": [1.58, -1.58], "Ir1": [0.14, -0.14], "Ir2": [0.16, -0.16]}, "with_spin_orbit": {"sizes_of_spin_moments_μB": {"Fe": 2.49, "Co": 1.58, "Ir": 0.14}}, "without_it_on_the_same_k_points": {"sizes_of_spin_moments_μB": {"Fe": 2.48, "Co": 1.58, "Ir": 0.14}}, "list_of_orders": [{"order": "the ground state's order (spins opposed in all of the Fe–Fe pairs at 4.32 Å, all of the Co–Co pairs at 4.32 Å, half of the Co–Fe pairs at 4.32 Å and none of the Fe–Fe pairs at 6.12 Å)", "energy_meV_per_magnetic_atom": -7.2}, {"order": "Co opposed to Fe (spins opposed in none of the Fe–Fe pairs at 4.32 Å, none of the Co–Co pairs at 4.32 Å, all of the Co–Fe pairs at 4.32 Å and none of the Fe–Fe pairs at 6.12 Å)", "energy_meV_per_magnetic_atom": 0}, {"order": "spins opposed in all of the Fe–Fe pairs at 4.32 Å, none of the Co–Co pairs at 4.32 Å, half of the Co–Fe pairs at 4.32 Å and all of the Fe–Fe pairs at 6.12 Å", "energy_meV_per_magnetic_atom": 19.6}]}, "ground_state": {"method": "r²SCAN", "program": "dft", "energy_above_hull_meV_per_atom": 69}, "notes_on_the_results": {"notes": ["By their coarse meshes of k-points, the list's energies can be several meV off.", "Spins are opposed in half of the Co–Fe pairs at 4.32 Å and in all of the Co–Co pairs at 4.33 Å. The spins form alternating (110) layers, 3.1 Å apart.", "This is the lowest state found from ten collinear starts. The list's distances and energies, per Fe or Co atom, are from rougher runs with fewer k-points, on the structure relaxed from parallel spins. With the two compared states relaxed and with the full k-points, this state lies 8.3 meV per Fe or Co atom below the state that parallel spins led to. Some spins of a parallel start turned over by themselves, so there is no relaxed parallel state to compare with. The list leaves out further states, from +26 up.", "In its magnetic order, a distortion strains the crystal by up to 0.3%, which is averaged out in the structure that is given."]}}